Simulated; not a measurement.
{"formula": "Rb2K2OI2", "space_group": "I4/mmm", "property": "point defect", "of": {"defect": "Rb on K's site"}, "method": {"name": "r²SCAN+rVV10 supercell at one k-point, searched from several starting structures in PBEsol, corrected for its size, and set against HSE06's band edges", "program": "VASP 6.6.1, with our DFT code for the band edges and the permittivity, and pydefect 0.10.1 for the correction"}, "notes": ["Charges from +2 to −2 were calculated, in a supercell of 56 atoms whose images lie 10.6 Å apart. There, at one mean-value k-point, away from Γ, VASP relaxed twelve defect structures with PBEsol, and then, with r²SCAN+rVV10, the best at each charge that the defect held. A relaxation stops, often at its first step in the second functional, once it is predicted to gain under 4 meV more in the first or 8 meV in the second, and that gain is counted. One that runs out of steps may have up to 50 meV left. The size correction (after Kumagai and Oba) uses a static permittivity of 5.6 to 6.0 by axis.", "An electron that might trap itself beside it wasn't sought. Only the nearest neighbours are listed, so longer bonds may be left out.", "The remaining notes are on the crystal's structure and ground state.", "The gap in r²SCAN+rVV10 is typically 20 to 30% too narrow, by our tests."], "caution": "Some of these results are doubtful; see the notes after them.", "values": {"stable_charges": null, "transition_levels": null, "formation_energy_with_fermi_level_at_valence_band_top_eV": null, "formation_energy_with_fermi_level_in_mid_gap_eV": null}, "structure": {"cell": {"a": 5.289, "c": 17.948}, "sites": [["Rb", "4e", 0, 0, 0.1495], ["K", "4c", 0, 0.5, 0], ["O", "2a", 0, 0, 0], ["I", "4e", 0, 0, 0.3583]], "relaxed_in": "r²SCAN+rVV10", "starting_structure": "a calculated one, made by putting other elements into a structure from the Materials Project or the Crystallography Open Database and relaxing it with the learned potential PET-OMat"}, "ground_state": {"method": "r²SCAN+rVV10", "program": "our DFT code", "energy_above_hull_meV_per_atom": 0, "magnetic_order": "none"}, "notes_on_the_results": {"notes": ["The band edges are HSE06's, by our DFT code, 2.4 eV apart. Aligned by the mean electrostatic potential, HSE06's valence-band top lies 0.67 eV below r²SCAN+rVV10's, and its conduction-band bottom 0.19 eV above r²SCAN+rVV10's, whose gap is 1.58 eV with the supercell's settings. These values leave out spin–orbit coupling, which hardly changes the ground state's gap. Unless it is said below, a deep level stays put while those edges move, so its depth changes by that edge's shift.", "The defect's levels aren't settled, since at a charge of +2 a run didn't finish or didn't settle.", "The study goes on without counting those runs of the defect, so none of the numbers below is settled. That leaves no calculated state at a charge of +2, though one there may be stable. It may lie far lower, so any formation energy below may be far too high, and any charge beyond those that were calculated is a guess. As the Fermi level rises through the gap, the defect's charge goes from +1 to 0. (+1/0) lies 0.53 eV above the valence-band top and 1.91 eV below the conduction-band bottom: its hole traps itself on and around one O (one with 3 K and 3 Rb neighbours). That comes from the closed shell's own orbital, counted from the band edge, which avoids the self-interaction that spreads such a carrier. This level moves with that edge, so HSE06's shift is no part of its depth. This study doesn't try the perfect crystal, which may trap a hole as deeply by itself.", "At a charge of 0, it has 2 O at 2.71 Å and 4 I at 3.69 Å, where K had 2 O at 2.64 Å and 4 I at 3.67 Å. At a charge of +1 the defect has the trapped hole. 39% of its orbital is on one O, with 38% on another O, 10% on one K and 10% on one Rb, up to 5.2 Å away. The first O's 3 bonds to K, of 2.58 to 2.65 Å, lengthen by between 0.02 and 0.06 Å, and its 3 bonds to Rb, of 2.72 Å, change by between −0.02 and +0.13 Å.", "Formation energy, not settled: 0.08 eV with the Fermi level in mid-gap (−0.45 eV at the valence-band top and 0.08 eV at the conduction-band bottom), under the conditions of growth that favour the defect most, with chemical potentials, counted from the elements at 0 K, of 0.00 eV for Rb and −0.11 eV for K, in equilibrium with solid Rb₄OI₂ from the Materials Project. Under the conditions that favour it least, it costs 0.12 eV more. Where the energy is below zero, the defect would form until it had moved the Fermi level.", "At a charge of +1 the defect can capture an electron from the conduction-band bottom, which frees 1.91 eV. Its luminescence isn't settled, since its levels aren't, so these numbers are only for information. The atoms then move, by 3.3 amu^½ Å in mass-weighted distance, and give 0.49 eV to phonons, so the emission peaks at 1.42 eV. Of that relaxation, 0.27 eV is the correction for the cell's size, mostly for the ions' polarisation beyond it. The motion and its forces are only those within the cell. By the forces that set off that motion, the phonons' mean energy is 17 meV, and so the Huang–Rhys factor is 29. That makes the band 0.21 eV wide at half its height in the cold, and 0.38 eV at 300 K. The two states' parabolas cross 1.0 eV up, which is the classical barrier to capture without light. Any error in HSE06's gap passes into these energies.", "At a charge of +2 at least one starting structure didn't settle, or rearranged the whole cell, and is left out."], "on_the_method": {"known_error": "This sort of defect wasn't checked systematically, but donors' levels deeper than 0.1 eV were 0.4 eV from measured ones on average, and anion vacancies' 0.6 eV; formation energies were 0.5 eV off for Schottky and Frenkel pairs, nearly all in halides, and a like calculation of neutral oxygen vacancies was 0.8 eV off."}}, "run_times": {"this_property": ["Our DFT code, r²SCAN single point, 2 runs (7 atoms): 6 s (147 k-points) and 7 s (36 k-points) on 4 vCPUs.", "Our DFT code, r²SCAN single point with band energies, 3 runs (7 atoms): from 5 s (36 k-points, bands at 4 k-points) to 11 s (72 k-points, bands at 4 k-points) on 4 vCPUs, summing to 27 s.", "Our DFT code, HSE06 single point (7 atoms, 75 k-points): 34 s on 16 vCPUs (Intel Xeon).", "Our DFT code, r²SCAN DFPT Γ-point phonons, permittivity and Born charges with their ground state (7 atoms, 75 k-points, further k-points of its own for the field's response): 29 s on 16 vCPUs (Intel Xeon).", "pydefect, finite-size charge corrections, 14 runs: 2 to 4 s each on 4 vCPUs, summing to 41 s.", "Its runs, timed or not, include those on the perfect crystal, and any on an element, but not those behind its hull of competing phases."]}}